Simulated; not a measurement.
{"formula": "C18H10FeN4", "space_group": "P-1", "property": "relaxed structure and formation energy", "method": {"name": "r²SCAN+rVV10", "program": "dft", "known_error": "On molecular and organic crystals with hydrogen in our tests, none with a Hubbard U, it put 14 formation energies 0.1 eV per atom below their measured enthalpies, and made volumes 5% too small, on average. Its competing phases and elements may have used any of our builds. Put on one zero, their energies agreed within 0.13 meV per atom in nine of ten, but about one magnetic run in fifty ended in another state."}, "notes": ["The hull is built from a list of measured and predicted phases of these elements, in the same method. Most of those were relaxed by a learned potential and then loosely by DFT, which in a few left the potential's cell as it was.", "In our tests the cohesive energies of 22 transition metals missed by 0.4 eV per atom on average, and a compound carries its elements' errors in proportion.", "The formation energy leaves out zero-point energy, which matters with so much hydrogen.", "The cohesive energy is relative to free atoms, and not to free molecules.", "An organic compound can lie far above the hull and still keep, since its bonds change only over high barriers.", "The groups are judged by their atoms' distances, and leave out bonds to metals.", "A label such as C1 counts that element's sites, in the structure's order.", "Our list of phases has no other structure of this formula, so none was compared."], "caution": "Some of these results are doubtful; see the notes after them.", "structure": {"cell": {"a": 8.411, "b": 9.53, "c": 9.693, "alpha": 71.72, "beta": 91.19, "gamma": 74.31}, "sites": [["Fe", "2i", 0.2258, 0.386, 0.3351], ["C", "2i", 0.0126, 0.5002, 0.1978], ["C", "2i", 0.0749, 0.7967, 0.8236], ["C", "2i", 0.077, 0.2337, 0.1571], ["C", "2i", 0.1062, 0.9287, 0.842], ["C", "2i", 0.1109, 0.3742, 0.1546], ["C", "2i", 0.1097, 0.6025, 0.1922], ["C", "2i", 0.1673, 0.3175, 0.5455], ["C", "2i", 0.2177, 0.6924, 0.7992], ["C", "2i", 0.2147, 0.1214, 0.1254], ["C", "2i", 0.2128, 0.8974, 0.3354], ["C", "2i", 0.2562, 0.1868, 0.509], ["C", "2i", 0.2689, 0.4185, 0.5286], ["C", "2i", 0.2678, 0.5415, 0.1504], ["C", "2i", 0.2717, 0.4005, 0.1292], ["C", "2i", 0.2762, 0.9696, 0.2053], ["C", "2i", 0.4116, 0.875, 0.1589], ["C", "2i", 0.4128, 0.2068, 0.4679], ["C", "2i", 0.4207, 0.3501, 0.4808], ["N", "2i", 0.1384, 0.0337, 0.8586], ["N", "2i", 0.1594, 0.8398, 0.4402], ["N", "2i", 0.3381, 0.6105, 0.78], ["N", "2i", 0.4803, 0.1996, 0.8823], ["H", "2i", 0.043, 0.3378, 0.5764], ["H", "2i", 0.0684, 0.7084, 0.2173], ["H", "2i", 0.1126, 0.483, 0.7736], ["H", "2i", 0.2085, 0.0927, 0.5074], ["H", "2i", 0.2353, 0.5292, 0.5453], ["H", "2i", 0.2775, 0.1649, 0.0314], ["H", "2i", 0.3716, 0.5887, 0.1424], ["H", "2i", 0.376, 0.3278, 0.097], ["H", "2i", 0.507, 0.1309, 0.4289], ["H", "2i", 0.4792, 0.5999, 0.5495]], "relaxed_in": "r²SCAN+rVV10", "before_relaxation": {"source": "a measured one from the Crystallography Open Database", "space_group": "P-1", "cell": {"a": 8.646, "b": 9.691, "c": 10.043, "alpha": 71.15, "beta": 89.79, "gamma": 74.51}, "sites": [["Fe", "2i", 0.2263, 0.3842, 0.332], ["C", "2i", 0.0213, 0.4983, 0.1988], ["C", "2i", 0.0697, 0.7912, 0.8266], ["C", "2i", 0.0766, 0.2376, 0.1551], ["C", "2i", 0.101, 0.9228, 0.8435], ["C", "2i", 0.1148, 0.373, 0.1583], ["C", "2i", 0.1167, 0.5973, 0.1917], ["C", "2i", 0.1681, 0.3161, 0.5378], ["C", "2i", 0.2083, 0.6885, 0.7984], ["C", "2i", 0.21, 0.1268, 0.1188], ["C", "2i", 0.2155, 0.9098, 0.3306], ["C", "2i", 0.2528, 0.189, 0.5019], ["C", "2i", 0.2669, 0.4141, 0.5207], ["C", "2i", 0.2702, 0.5371, 0.1494], ["C", "2i", 0.2718, 0.3992, 0.1299], ["C", "2i", 0.2726, 0.9812, 0.1981], ["C", "2i", 0.4041, 0.8851, 0.1506], ["C", "2i", 0.4049, 0.209, 0.4616], ["C", "2i", 0.4133, 0.3475, 0.473], ["N", "2i", 0.13, 0.0251, 0.8579], ["N", "2i", 0.1693, 0.8534, 0.434], ["N", "2i", 0.3231, 0.6098, 0.7769], ["N", "2i", 0.4948, 0.1893, 0.8882], ["H", "2i", 0.0623, 0.3332, 0.5677], ["H", "2i", 0.0851, 0.6881, 0.2145], ["H", "2i", 0.086, 0.4882, 0.7749], ["H", "2i", 0.2146, 0.1051, 0.5039], ["H", "2i", 0.2402, 0.5083, 0.5377], ["H", "2i", 0.2546, 0.1623, 0.032], ["H", "2i", 0.3575, 0.581, 0.1387], ["H", "2i", 0.3597, 0.3349, 0.1019], ["H", "2i", 0.4872, 0.1403, 0.4329], ["H", "2i", 0.4977, 0.6113, 0.5466]]}}, "values": {"formation_energy_eV_per_atom": 0.22, "energy_above_hull_meV_per_atom": 375, "cohesive_energy_eV_per_atom": 5.42, "band_gap_eV": 0.93, "gap_is_direct": true, "least_direct_gap_eV": 0.93, "density_g_per_cm3": 1.59, "volume_Å3_per_atom": 10.69, "magnetic_order": "none", "covalent_groups_of_non_metals_per_formula_unit": {"C13H5N4": 1, "C5H5": 1}, "dimensions_of_bonding": 0, "is_polar": false, "nearest_neighbours_Å": {"C–H": 1.08, "C–N": 1.16, "C–C": 1.36, "Fe–C": 2.01}, "neighbours": {"Fe": "10 C at 2.01 to 2.05 Å", "C1, C6, C7, C11, C12, C13, C14, C17 and C18": "1 H at 1.08 Å, 2 C at 1.41 to 1.45 Å (C–C–C 108 to 109°) and 1 Fe at 2.01 to 2.05 Å", "C2 and C3": "3 C at 1.39 to 1.46 Å", "C4, C8, C10 and C16": "1 N at 1.16 Å and 1 C at 1.41 to 1.43 Å (N–C–C 177 to 179°)", "C5": "3 C (1 at 1.44 and 2 at 1.45 Å) and 1 Fe at 2.03 Å", "C9": "1 H at 1.09 Å and 2 C at 1.36 and 1.46 Å (C–C–C 126°)", "C15": "3 C (1 at 1.36, 1 at 1.42 and 1 at 1.43 Å)", "N1, N2, N3 and N4": "1 C at 1.16 Å", "H1, H2, H3, H4, H5, H6, H7, H8, H9 and H10": "1 C at 1.08 to 1.09 Å"}, "lowest_mixture_of_other_formulas": [{"formula": "C", "share_of_atoms": 0.545}, {"formula": "NH3", "space_group": "P2_13", "share_of_atoms": 0.404, "formation_energy_eV_per_atom": -0.365, "structure_is_from": "the Materials Project"}, {"formula": "FeN", "space_group": "F-43m", "share_of_atoms": 0.037, "formation_energy_eV_per_atom": -0.187, "structure_is_from": "the Materials Project"}, {"formula": "Fe8N", "space_group": "I4/mmm", "share_of_atoms": 0.013, "formation_energy_eV_per_atom": -0.074, "structure_is_from": "the Materials Project"}], "energy_above_that_mixture_meV_per_atom": 375}, "measured": ["Measured at 296 K: a = 8.646 Å, b = 9.691 Å, c = 10.043 Å, α = 71.15°, β = 89.79° and γ = 74.51° (Mochida and Yamazaki, Journal of the Chemical Society, Dalton Transactions, 2002; COD 7011794). The relaxed volume is 7.7% smaller. In the measured cell, the relaxed fractional coordinates put every atom but H within 0.18 Å of its measured place, and every H within 0.24 Å. A measured place of H is often rough, above all where it was found with X-rays, which hardly see H and put it too near the atom that it is bonded to. One C atom's nearest N in the measured crystal lies at 1.13 Å, and in the relaxed one those two lie 1.16 Å apart. Either the calculation or the measurement may be at fault, since published coordinates are often much less sure than the cell."], "notes_on_the_results": {"notes": ["DFT reaches this structure both by itself and after a learned potential has taken the relaxation's first steps. No distortion of lower symmetry was looked for, except any that an order of spins or orbitals brings, so the crystal may be unstable against one.", "Its volume ends 8% smaller than in the measured structure from which it began. The calculation leaves out thermal and zero-point expansion.", "The strongest bonds, judged by their lengths, form separate FeC₁₈N₄H₁₀ groups, and the shortest contact between those is H–H at 2.19 Å. Between atoms other than H it is C–N at 3.06 Å.", "The formation energy is relative to ferromagnetic bcc Fe, graphite, N₂ molecules and H₂ molecules.", "No lower state came from starting with parallel spins.", "The band gap is direct, at the zone-boundary point k = (0, 0, 0.5). Here k is in the reciprocal axes of the conventional cell.", "In our tests on crystals of molecules, so narrow a gap in r²SCAN+rVV10 was typically 40 to 50% narrower than HSE06's."]}, "run_times": {"relaxation_and_ground_state": ["The learned potential PET-OMat, first guess at the structure, which DFT may not use (66 atoms): 45 s on 4 vCPUs (Intel Xeon).", "r²SCAN+rVV10 single point, 6 runs (66 atoms): from 10 s (18 k-points, spin-polarised, light settings) to 34 s (64 k-points) on 16 vCPUs, summing to 2.0 min.", "r²SCAN+rVV10 relaxation, 6 runs (66 atoms): from 15 s (18 k-points, 6 steps) to 3.5 min (24 k-points, spin-polarised, 23 steps) on 16 vCPUs, summing to 8.1 min.", "r²SCAN+rVV10 single point with band energies, 2 runs (66 atoms, 36 k-points): 31 s (bands at 53 k-points) and 35 s (bands at 126 k-points) on 16 vCPUs.", "Together these used 3.0 vCPU-hours."]}}